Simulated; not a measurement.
{"material": "amorphous SiO₂/largely crystalline HfO₂ with an oxide layer of 50% Ga and 50% Sn", "family": "dipole layers between amorphous silica and largely crystalline hafnia", "design": {"dopant": "Sn", "codopant": "Ga", "share": 50}, "added_cations_1e14_per_cm2": {"Ga": 3.63, "Sn": 3.63}, "method": "Learned potentials made this structure. NEP89 quenched the two films, and PET-MAD relaxed them, and then, with every mass set to 25 u, melted the middle of the stack at 5000 K, held it at 3200 K for 4.5 ps, cooled it to 1400 K in 9 ps and then to 100 K, and relaxed it. r²SCAN at 500 eV (PAW, Γ point, dipole correction) then relaxed it for up to 12 steps, towards 0.12 eV/Å. Atoms tagged 0 stayed where the potentials put them, and those tagged 2 moved as one body. The undoped stacks' and crystalline oxides' values were calculated beforehand in the DFT code, with the same PAW files. A threshold shift is the vacuum step of a blank, which is the same stack with a layer of HfO₂, less this stack's.", "check_against_measurements": "This method missed its check: for six elements, differences between mean shifts were 0.32 V off, where 0.25 was allowed and predicting no change gives 0.44. That supports a large change's direction, and not its size. The other quantities are unchecked. No measured shift was compared for Ga. No measured shift was compared for Sn.", "limits": "There is no silicon channel, gate metal or fixed charge, and the layer was put at the interface by hand. The potentials have no explicit long-range electrostatics. PET-MAD's energies favour large dipoles more than r²SCAN's do, so it probably exaggerates differences between layers. The slab's free faces can set its gap. The melt's height is fixed by an assumed volume for each oxide, which the added thickness mostly repeats.", "note": "This is one small glass. Its step scatters from glass to glass by 0.6 to 1.2 V, depending on the layer, so only the mean of many is a prediction. A state's shares are as the DFT code divides it among the atoms, and another division would give other shares.", "zero_of_the_shifts": "The blank only adds HfO₂ to HfO₂, which should shift nothing, yet its vacuum step lies 0.26 ± 0.05 V from that of the stack with no layer, for an unknown cause. So the zero of these shifts is unsure by about that much, and those from the blank were mostly more negative than the measured ones.", "threshold_shift_of_all_cells_V": {"mean": 0.035, "standard_error": 0.071, "cells": 122, "mean_from_the_stack_with_no_layer": 0.296}, "left_out_of_the_mean_because": "the gap was under 0.2 eV", "r2SCAN": {"vacuum_step_hafnia_less_silica_eV": -1.81, "slab_gap_eV": 0.016, "highest_filled_state_shares": {"O": 0.81, "Si": 0.01, "Hf": 0.02, "Sn": 0.16, "Ga": 0.01}, "lowest_empty_state_shares": {"O": 0.9, "Si": 0.01, "Hf": 0.03, "Sn": 0.05, "Ga": 0.01}, "threshold_shift_V": 0.58, "largest_force_left_eV_per_angstrom": 0.082, "dopants": {"Ga": {"effective_coordination_number": 3.9, "oxygen_bond_angstrom": 1.858, "share_of_its_oxygens_on_Si": 0.46, "share_of_its_oxygens_on_Hf": 0.38}, "Sn": {"effective_coordination_number": 3.82, "oxygen_bond_angstrom": 1.995, "share_of_its_oxygens_on_Si": 0.38, "share_of_its_oxygens_on_Hf": 0.5}}, "Si_O_Si_bridges": 41, "oxygens_on_one_Si": 14, "O_O_bonds": 0}, "structure_from_the_learned_potentials": {"cell_angstrom": [10.5, 10.5, 29.0], "elements": "O Si O O Si Si O O O O O Si O Si O Si O O Si O O O O Si Si O Si O Si O Si O O O Si Si O O Si O O O Si O Si O Si Si Si O O O Si Si O O O Si O O O O O O O Si O O O O O O O O O Hf Hf O O O O O O O O Hf O O O O O O O Hf O O O O O O Hf Hf O O O O Hf O Hf Hf O O O Hf Hf O O O O Hf O O O Hf O Hf O O O Hf Hf Hf O Hf O Hf O Hf Hf Hf Hf O O Hf O Sn O O Sn O O Sn O O O Ga Ga O O O O O O Sn Ga Ga", "tags": "1000001100100110001011011011110010101011100100010011000011100010000010102122111222221221122212122111122111111221111212211121222222222211112211111111111111111111111111", "positions_angstrom": [[8.341, 9.462, 9.696], [5.124, 1.172, 6.267], [5.323, 3.706, 8.605], [8.865, 1.651, 5.97], [7.66, 2.62, 6.488], [10.136, 1.412, 6.94], [0.256, 9.145, 14.979], [2.852, 0.409, 10.77], [8.237, 4.099, 6.236], [4.528, 6.225, 8.611], [10.062, 7.794, 12.628], [8.641, 9.618, 8.097], [7.549, 8.554, 5.245], [2.544, 3.929, 13.831], [2.436, 3.351, 12.27], [0.167, 6.698, 8.631], [8.772, 8.165, 7.394], [3.753, 8.69, 9.072], [2.696, 9.862, 9.447], [9.89, 0.076, 7.818], [2.08, 5.857, 11.554], [6.52, 9.374, 11.8], [0.75, 8.021, 7.834], [9.501, 6.831, 11.487], [1.191, 0.175, 11.104], [2.434, 0.303, 8.13], [7.293, 8.596, 10.624], [7.967, 7.272, 11.24], [2.098, 4.328, 10.987], [3.34, 4.221, 9.968], [5.025, 7.752, 8.655], [9.002, 6.321, 5.426], [6.062, 1.796, 10.319], [10.246, 2.674, 7.968], [10.262, 10.349, 14.015], [6.013, 2.256, 8.802], [0.638, 0.05, 12.616], [3.163, 4.462, 7.207], [10.276, 2.676, 9.687], [9.56, 5.31, 11.919], [5.393, 10.251, 18.218], [3.552, 1.296, 5.886], [1.809, 5.321, 6.905], [5.871, 4.577, 15.328], [9.44, 5.14, 6.454], [1.423, 5.681, 8.458], [2.34, 0.419, 6.521], [2.973, 6.547, 12.756], [8.935, 7.883, 5.786], [7.305, 10.165, 7.372], [1.274, 9.338, 10.128], [8.872, 2.92, 10.446], [4.047, 4.688, 8.599], [1.264, 8.144, 6.285], [5.156, 1.198, 7.904], [0.493, 4.634, 6.185], [6.209, 7.956, 9.645], [9.743, 1.499, 16.37], [0.361, 1.287, 10.282], [9.471, 5.82, 7.932], [0.996, 1.225, 6.115], [10.416, 8.448, 5.382], [2.076, 7.358, 13.795], [2.024, 6.709, 6.039], [6.22, 2.295, 5.776], [6.49, 9.203, 6.324], [7.465, 2.416, 8.093], [5.609, 8.139, 7.179], [10.281, 7.082, 10.097], [2.268, 9.375, 5.998], [0.794, 3.829, 10.199], [5.518, 10.246, 5.589], [4.55, 5.041, 23.705], [8.177, 0.991, 16.4], [7.035, 10.29, 21.938], [8.51, 3.29, 23.324], [6.653, 8.402, 18.317], [2.964, 0.158, 16.962], [3.779, 5.439, 16.793], [1.785, 3.287, 21.939], [4.552, 8.539, 23.702], [7.032, 3.291, 21.942], [9.757, 3.299, 21.737], [4.553, 1.54, 23.702], [0.464, 5.065, 20.221], [5.92, 5.041, 22.232], [4.51, 10.292, 21.745], [3.54, 5.259, 13.635], [4.155, 7.478, 12.171], [1.785, 6.787, 21.941], [2.11, 1.535, 23.752], [9.805, 1.542, 23.691], [6.759, 9.08, 16.353], [0.671, 5.038, 22.224], [7.889, 10.006, 18.784], [7.364, 8.541, 23.753], [2.11, 5.035, 23.754], [0.52, 1.438, 20.094], [8.074, 7.146, 19.125], [5.826, 1.698, 20.023], [6.808, 1.355, 18.262], [0.674, 8.536, 22.221], [4.506, 6.792, 21.746], [4.346, 8.259, 14.955], [5.735, 8.598, 20.123], [1.038, 6.72, 18.141], [4.677, 3.234, 16.263], [1.095, 3.211, 18.259], [4.658, 9.902, 16.262], [0.675, 1.536, 22.221], [7.365, 1.539, 23.752], [9.693, 6.064, 15.438], [3.355, 2.933, 14.798], [4.095, 9.843, 19.752], [2.966, 6.622, 18.454], [2.11, 8.538, 23.752], [9.684, 3.105, 16.451], [7.034, 6.79, 21.942], [1.787, 10.288, 21.936], [10.06, 6.71, 19.457], [5.937, 4.884, 20.121], [3.6, 2.798, 17.879], [9.803, 5.042, 23.698], [10.131, 3.322, 19.482], [9.805, 8.539, 23.693], [8.511, 6.788, 23.326], [4.505, 3.296, 21.747], [9.758, 6.791, 21.737], [7.363, 5.04, 23.755], [3.256, 3.286, 23.331], [8.511, 10.289, 23.322], [5.922, 1.54, 22.23], [9.761, 10.291, 21.737], [3.257, 10.286, 23.328], [4.523, 7.953, 17.467], [5.1, 6.577, 15.887], [6.577, 6.485, 17.247], [2.027, 1.477, 18.216], [3.257, 6.786, 23.331], [5.923, 8.541, 22.23], [4.486, 3.416, 19.619], [5.73, 10.259, 14.296], [2.908, 8.35, 19.564], [9.678, 10.486, 19.514], [0.021, 0.691, 17.618], [5.332, 2.301, 12.104], [8.656, 10.24, 13.782], [1.079, 4.341, 14.306], [7.147, 5.197, 18.612], [5.564, 1.428, 16.371], [0.0, 8.681, 19.927], [0.241, 7.288, 14.392], [10.492, 1.175, 14.954], [3.358, 5.059, 19.558], [6.376, 6.767, 14.055], [7.426, 10.333, 15.12], [8.479, 3.874, 11.929], [3.17, 1.167, 19.787], [8.572, 1.95, 19.153], [6.606, 4.068, 12.2], [8.479, 3.934, 13.884], [6.124, 3.47, 17.998], [9.031, 4.834, 18.687], [5.506, 8.473, 13.266], [6.875, 4.964, 13.851], [9.917, 4.272, 15.071]]}, "structure_after_r2SCAN": {"cell_angstrom": [10.5, 10.5, 29.0], "elements": "O Si O O Si Si O O O O O Si O Si O Si O O Si O O O O Si Si O Si O Si O Si O O O Si Si O O Si O O O Si O Si O Si Si Si O O O Si Si O O O Si O O O O O O O Si O O O O O O O O O Hf Hf O O O O O O O O Hf O O O O O O O Hf O O O O O O Hf Hf O O O O Hf O Hf Hf O O O Hf Hf O O O O Hf O O O Hf O Hf O O O Hf Hf Hf O Hf O Hf O Hf Hf Hf Hf O O Hf O Sn O O Sn O O Sn O O O Ga Ga O O O O O O Sn Ga Ga", "tags": "1000001100100110001011011011110010101011100100010011000011100010000010102122111222221221122212122111122111111221111212211121222222222211112211111111111111111111111111", "positions_angstrom": [[8.374, 9.458, 9.69], [5.124, 1.172, 6.267], [5.323, 3.706, 8.605], [8.865, 1.651, 5.97], [7.66, 2.62, 6.488], [10.136, 1.412, 6.94], [0.231, 9.242, 14.965], [2.938, 0.436, 10.728], [8.237, 4.099, 6.236], [4.528, 6.225, 8.611], [10.115, 7.849, 12.612], [8.641, 9.618, 8.097], [7.549, 8.554, 5.245], [2.691, 4.019, 13.805], [2.512, 3.404, 12.271], [0.167, 6.698, 8.631], [8.772, 8.165, 7.394], [3.753, 8.69, 9.072], [2.731, 9.872, 9.424], [9.89, 0.076, 7.818], [2.101, 5.905, 11.563], [6.58, 9.459, 11.719], [0.75, 8.021, 7.834], [9.53, 6.88, 11.486], [1.293, 0.223, 11.074], [2.434, 0.303, 8.13], [7.324, 8.596, 10.581], [7.988, 7.3, 11.266], [2.121, 4.377, 10.988], [3.37, 4.234, 9.989], [5.025, 7.752, 8.655], [9.002, 6.321, 5.426], [6.07, 1.802, 10.33], [10.246, 2.674, 7.968], [10.41, 10.462, 13.94], [6.013, 2.256, 8.802], [0.856, 0.083, 12.612], [3.163, 4.462, 7.207], [10.324, 2.69, 9.665], [9.584, 5.36, 11.946], [5.742, 10.363, 18.06], [3.552, 1.296, 5.886], [1.809, 5.321, 6.905], [6.092, 4.695, 15.216], [9.44, 5.14, 6.454], [1.423, 5.681, 8.458], [2.34, 0.419, 6.521], [3.022, 6.629, 12.723], [8.935, 7.883, 5.786], [7.305, 10.165, 7.372], [1.324, 9.367, 10.138], [8.91, 2.922, 10.409], [4.047, 4.688, 8.599], [1.264, 8.144, 6.285], [5.156, 1.198, 7.904], [0.493, 4.634, 6.185], [6.216, 7.92, 9.658], [10.006, 1.569, 16.274], [0.429, 1.325, 10.288], [9.471, 5.82, 7.932], [0.996, 1.225, 6.115], [10.416, 8.448, 5.382], [2.155, 7.417, 13.815], [2.024, 6.709, 6.039], [6.22, 2.295, 5.776], [6.49, 9.203, 6.324], [7.465, 2.416, 8.093], [5.609, 8.139, 7.179], [10.299, 7.102, 10.097], [2.268, 9.375, 5.998], [0.811, 3.86, 10.228], [5.518, 10.246, 5.589], [5.001, 5.139, 23.524], [8.436, 1.082, 16.272], [7.486, 10.388, 21.756], [8.961, 3.389, 23.143], [7.016, 8.516, 18.122], [3.23, 0.242, 16.877], [4.064, 5.538, 16.688], [2.236, 3.385, 21.757], [5.004, 8.637, 23.52], [7.483, 3.39, 21.76], [10.208, 3.397, 21.556], [5.004, 1.638, 23.52], [0.886, 5.14, 20.015], [6.371, 5.139, 22.05], [4.961, 10.39, 21.563], [3.666, 5.351, 13.567], [4.169, 7.583, 12.11], [2.236, 6.885, 21.759], [2.561, 1.633, 23.57], [10.256, 1.64, 23.509], [7.009, 9.2, 16.142], [1.122, 5.136, 22.042], [8.253, 10.104, 18.592], [7.815, 8.64, 23.571], [2.56, 5.133, 23.572], [0.93, 1.548, 19.887], [8.452, 7.25, 18.899], [6.195, 1.801, 19.858], [7.16, 1.447, 18.095], [1.126, 8.634, 22.04], [4.957, 6.891, 21.565], [4.528, 8.366, 14.864], [6.132, 8.688, 19.939], [1.404, 6.853, 17.967], [4.924, 3.36, 16.15], [1.345, 3.293, 17.939], [4.915, 10.022, 16.134], [1.126, 1.635, 22.039], [7.816, 1.638, 23.57], [9.756, 6.126, 15.376], [3.562, 3.028, 14.735], [4.482, 9.936, 19.61], [3.322, 6.76, 18.326], [2.561, 8.636, 23.571], [9.893, 3.184, 16.412], [7.485, 6.888, 21.761], [2.238, 10.386, 21.754], [10.428, 6.81, 19.293], [6.371, 4.995, 19.948], [3.883, 2.942, 17.817], [10.254, 5.141, 23.516], [10.463, 3.418, 19.323], [10.256, 8.637, 23.511], [8.962, 6.887, 23.144], [4.956, 3.394, 21.565], [10.209, 6.889, 21.555], [7.814, 5.138, 23.574], [3.706, 3.384, 23.149], [8.962, 10.387, 23.141], [6.373, 1.638, 22.049], [10.212, 10.389, 21.555], [3.708, 10.384, 23.147], [4.842, 8.07, 17.345], [5.356, 6.682, 15.754], [6.88, 6.596, 17.068], [2.349, 1.564, 18.096], [3.708, 6.884, 23.149], [6.374, 8.639, 22.048], [4.915, 3.544, 19.484], [5.861, 10.402, 14.156], [3.254, 8.456, 19.484], [10.018, 10.568, 19.369], [0.322, 0.768, 17.481], [5.344, 2.414, 12.048], [8.822, 10.483, 13.608], [1.25, 4.431, 14.34], [7.511, 5.318, 18.389], [5.813, 1.552, 16.235], [0.355, 8.779, 19.734], [0.309, 7.388, 14.371], [10.734, 1.292, 14.85], [3.785, 5.206, 19.453], [6.51, 6.858, 13.89], [7.601, 10.493, 14.936], [8.59, 3.867, 11.881], [3.538, 1.241, 19.644], [8.916, 2.042, 19.043], [6.696, 4.061, 12.164], [8.606, 3.93, 13.845], [6.468, 3.583, 17.834], [9.384, 4.937, 18.562], [5.575, 8.556, 13.137], [7.059, 5.068, 13.727], [10.053, 4.35, 14.988]]}, "run_times": ["melt and quench of 2 cells with the learned potential PET-MAD, 64 runs (166 atoms): 2,485 to 5,979 s each on 4 vCPUs (AMD EPYC, Intel Xeon).", "r²SCAN relaxation, 128 runs (166 atoms): 150 to 1,558 s each on 16 vCPUs (AMD EPYC, Intel Xeon).", "HSE06 single point, 4 runs (166 atoms): 434 to 637 s each on 16 vCPUs (AMD EPYC)."]}